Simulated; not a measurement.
{"formula": "C10H12AgN5O3", "space_group": "C2/c", "property": "orbital make-up of the electronic states", "method": {"name": "r²SCAN+rVV10, with Löwdin's projections of the states", "program": "our DFT code", "known_error": "In our tests on 61 crystals, our DFT code and VASP agreed within 0.05 eV on a centre and 1 point on a share nine times in ten, but another choice of orbitals often changes a share by 10 to 60% of itself, and typically moves a centre by 0.1 eV, or by 0.3 for an early metal's d and 0.7 for a metal's p."}, "notes": ["Our DFT code projects the states on free atoms' orbitals, made orthogonal by Löwdin's method, and our own script averages over energy, so counts and shares are approximate.", "A shell's centre is the mean energy of the middle 80% of its filled states, over all its element's atoms, and its marks are the means around their 10% and 90% points. Its count includes its share of the bonds, so a formally empty shell has one too.", "Energies are from the valence-band top, and states are counted down to −12 eV. A shell may have gaps between its marks, so its centre is a mean and needn't be a level. Weight in a distant band can pull a mark far out, and the centre too.", "The shares of the highest filled and the lowest empty state are means over any states that are degenerate with them. Those within 0.3 eV can differ, since a flatter band nearby can outweigh that state.", "The rest of the states lies in shells that aren't named, such as most elements' outer s, or in no orbital, as between the atoms. Most metals' empty p shells aren't projected on, so their neighbours' counts and shares take in part of that weight.", "The remaining notes are on the crystal's structure and ground state.", "r²SCAN+rVV10 puts Cu's and Ag's filled d levels too high, so such a compound's gap is typically 0.6 to 1.1 eV too narrow, and can close."], "caution": "Some of these results are doubtful; see the notes after them.", "structure": {"cell": {"a": 6.959, "b": 11.959, "c": 14.774, "beta": 94.24}, "sites": [["Ag", "4e", 0, 0.1073, 0.25], ["C", "8f", 0.0007, 0.1951, 0.4408], ["C", "8f", 0.0299, 0.2021, 0.5335], ["C", "8f", 0.1548, 0.1257, 0.5806], ["C", "8f", 0.2054, 0.0451, 0.435], ["C", "8f", 0.2441, 0.0456, 0.5276], ["O", "4e", 0, 0.509, 0.25], ["O", "8f", 0.1298, 0.3334, 0.7954], ["N", "4e", 0, 0.6143, 0.25], ["N", "8f", 0.0851, 0.1181, 0.3902], ["N", "8f", 0.1856, 0.1269, 0.6716], ["H", "8f", 0.0422, 0.2661, 0.9298], ["H", "8f", 0.0957, 0.2531, 0.0961], ["H", "8f", 0.1417, 0.1928, 0.7077], ["H", "8f", 0.1599, 0.4837, 0.9402], ["H", "8f", 0.211, 0.4239, 0.2988], ["H", "8f", 0.2281, 0.4835, 0.1066]], "relaxed_in": "r²SCAN+rVV10", "starting_structure": "a measured one from the Crystallography Open Database"}, "values": {"filled_shells": {"Ag 4d": {"electrons_per_atom": 9.8, "centre_eV": -2.11, "lower_mark_eV": -3.7, "upper_mark_eV": -0.8}, "C 2p": {"electrons_per_atom": 2.8, "centre_eV": -5.42, "lower_mark_eV": -10.2, "upper_mark_eV": -1.4}, "O 2p": {"electrons_per_atom": 4.5, "centre_eV": -4.11, "lower_mark_eV": -9.2, "upper_mark_eV": -1.4}, "N 2p": {"electrons_per_atom": 3.5, "centre_eV": -5.73, "lower_mark_eV": -10.0, "upper_mark_eV": -0.8}, "H 1s": {"electrons_per_atom": 0.6, "centre_eV": -6.86, "lower_mark_eV": -10.8, "upper_mark_eV": -3.8}}, "shares_within_0.3_eV_of_the_valence_band_top_percent": {"N 2p": 37, "Ag 4d": 27, "C 2p": 19, "O 2p": 5, "H 1s": 1, "the rest": 12}, "shares_within_0.3_eV_of_the_conduction_band_bottom_percent": {"O 2p": 51, "N 2p": 37, "C 2p": 2, "H 1s": 2, "Ag 4d": 1, "the rest": 7}, "shares_of_the_highest_filled_state_percent": {"Ag 4d": 36, "N 2p": 31, "C 2p": 13, "O 2p": 5, "H 1s": 1, "the rest": 14}, "shares_of_the_lowest_empty_state_percent": {"O 2p": 47, "N 2p": 35, "C 2p": 4, "H 1s": 3, "Ag 4d": 1, "the rest": 9}}, "ground_state": {"method": "r²SCAN+rVV10", "program": "our DFT code", "energy_above_hull_meV_per_atom": 309, "magnetic_order": "none"}, "notes_on_the_results": {"notes": ["What a shell has below the lowest energy that is counted, as in the 2s bands of N, O and F, is left out, so its count can be short. That limit may run through a band here, so the marks and centres of C 2p and H 1s may depend on it.", "The remaining notes are on the crystal's structure and ground state.", "Its volume ends 7% smaller than in the measured structure from which it began. The calculation leaves out thermal and zero-point expansion."]}, "run_times": {"this_property": ["Our DFT code, r²SCAN+rVV10 single point with density of states (62 atoms, 48 k-points, 324-point k-mesh for the density of states): 2.0 min on 16 vCPUs (Intel Xeon)."]}}